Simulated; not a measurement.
{"formula": "K2NaRhF6", "space_group": "Fm-3m", "property": "electronic permittivity and Born charges", "method": {"name": "HSE06 perturbation theory, with the ions held, on the structure from r²SCAN", "program": "dft", "known_error": "In our tests of HSE06 on 19 crystals without moments, the electronic permittivity was typically 2% from the measured one, and at worst 35% too low."}, "notes": ["The indices and the reflectance, at normal incidence, hold well below the gap and above the vibrations, and the polarisability is by Clausius and Mossotti's relation.", "Tensors have x along a and y in the plane of a and b, and a Born tensor is that of the atom at its site's listed position, with a row for each direction of the field.", "The remaining notes are on the crystal's structure and ground state.", "In our tests on compounds of Rh, Ir, Pd, Pt or Au with oxygen or a halogen, the gap in r²SCAN was typically 30 to 50% narrower than HSE06's, which may itself be too wide."], "caution": "Some of these results are doubtful; see the notes after them.", "structure": {"cell": {"a": 8.329}, "sites": [["K", "8c", 0.25, 0.25, 0.25], ["Na", "4a", 0, 0, 0], ["Rh", "4b", 0.5, 0.5, 0.5], ["F", "24e", 0.2626, 0, 0]], "relaxed_in": "r²SCAN", "starting_structure": "a measured one from the Crystallography Open Database"}, "values": {"electronic_permittivity": 2.16, "refractive_index": 1.47, "principal_refractive_indices": [1.471, 1.471, 1.471], "birefringence": 0.0, "reflectance_below_the_gap": 0.036, "electronic_polarisability_Å3_per_formula_unit": 9.63, "electronic_permittivity_tensor": [[2.16, 0, 0], [0, 2.16, 0], [0, 0, 2.16]], "born_charges_e": [{"site": "K", "mean": 1.19}, {"site": "Na", "mean": 1.23}, {"site": "Rh", "mean": 2.43}, {"site": "F", "mean": -1.01, "tensor": [[-1.66, 0, 0], [0, -0.68, 0], [0, 0, -0.68]]}]}, "ground_state": {"method": "r²SCAN", "program": "dft", "energy_above_hull_meV_per_atom": 0, "magnetic_order": "none"}, "notes_on_the_results": {"notes": ["The structure's stability wasn't tested in HSE06. In r²SCAN a vibration at Γ is imaginary, at 48i cm⁻¹."]}, "run_times": {"this_property": ["HSE06 single point (10 atoms, 3×3×3 k-mesh): 5 s on 16 vCPUs (AMD EPYC).", "HSE06 DFPT permittivity and Born charges with their ground state (10 atoms, 3×3×3 k-mesh, further k-points of its own for the field's response): 17 s on 16 vCPUs (AMD EPYC).", "Together these used 5.9 vCPU-minutes."]}}